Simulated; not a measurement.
{"formula": "BaCuSiTe3", "space_group": "Pc", "property": "band gap under pressure", "method": {"name": "r²SCAN+rVV10, from cells of slightly less and more volume with the shape and atoms relaxed, at 0 K", "program": "dft", "known_error": "In our tests of r²SCAN on nine mostly stiff crystals without moments, the gap's dE/d ln V was on average 1.0 eV from the measured one and its dE/dP 7 meV per GPa, though a soft crystal's error per GPa can be many times that."}, "notes": ["The slopes leave out spin–orbit coupling, which can change them.", "The remaining notes are on the crystal's structure and ground state.", "r²SCAN+rVV10 puts Cu's and Ag's filled d levels too high, so such a compound's gap is typically 0.6 to 1.1 eV too narrow, and can close.", "With spin–orbit coupling a gap in r²SCAN+rVV10 is usually too narrow, so it needn't be nearer the real one than the gap without."], "caution": "The crystal's structure or ground state is in some doubt; see the notes after the results.", "structure": {"cell": {"a": 7.531, "b": 8.872, "c": 13.092, "beta": 121.74}, "sites": [["Ba", "2a", 0, 0.1275, 0], ["Ba", "2a", 0.3449, 0.3543, 0.4886], ["Cu", "2a", 0.6324, 0.4996, 0.8875], ["Cu", "2a", 0.8081, 0.1687, 0.6939], ["Si", "2a", 0.0887, 0.3537, 0.6963], ["Si", "2a", 0.341, 0.1674, 0.8032], ["Te", "2a", 0.1006, 0.0373, 0.2947], ["Te", "2a", 0.2947, 0.4246, 0.1929], ["Te", "2a", 0.4977, 0.0433, 0.6936], ["Te", "2a", 0.5876, 0.2866, 0.0041], ["Te", "2a", 0.819, 0.2508, 0.4914], ["Te", "2a", 0.8883, 0.4361, 0.7949]], "relaxed_in": "r²SCAN+rVV10", "starting_structure": "a calculated one from the Open Quantum Materials Database"}, "values": {"gap_slope_with_pressure_meV_per_GPa": -91.2, "gap_slope_with_log_volume_eV": 2.49, "least_direct_gap_slope_with_log_volume_eV": 1.57, "hydrostatic_bulk_modulus_GPa": 27.3}, "ground_state": {"method": "r²SCAN+rVV10", "program": "dft", "energy_above_hull_meV_per_atom": 14, "band_gap_eV": 1.64, "band_gap_with_spin_orbit_eV": 1.49, "magnetic_order": "none"}, "notes_on_the_results": {"notes": ["With 2% less and more volume (steps of 0.02 in ln V), and the shape and atoms relaxed, the pressure changes by +0.58 and −0.51 GPa, which is a bulk modulus of 27.3 GPa. Each 1% of volume changes a by 0.25%, b by 0.35% and c by 0.36%, and the angles too.", "The r²SCAN+rVV10 gap changes by −51 meV when squeezed and by +49 meV when stretched, so dE/d ln V is 2.49 eV and dE/dP is −91.2 meV per GPa.", "The least direct gap changes by −30 meV when squeezed and by +32 meV when stretched, so its dE/d ln V is 1.57 eV and its dE/dP is −57.3 meV per GPa.", "The remaining notes are on the crystal's structure and ground state.", "The ground state's band edges weren't searched for again with spin–orbit coupling, so its gap with that may be too wide."]}, "run_times": {"this_property": ["r²SCAN+rVV10 relaxation in a fixed cell, 7 runs (24 atoms, 60 k-points): from 49 s (4 steps) to 2.2 min (6 steps) on 16 vCPUs, summing to 10 min.", "r²SCAN+rVV10 single point with band energies, 3 runs (24 atoms, 12 k-points, bands at 23 k-points): 19 to 25 s each on 16 vCPUs (AMD EPYC), summing to 66 s.", "Together these used 3.0 vCPU-hours."]}}